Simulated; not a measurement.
{"series": "on α-cristobalite SiO₂(101) with 4.9 single silanols per nm²: first Ni(iPr-amd)₂ binds at O–H and loses iPr-amd as HiPr-amd; and in this step HY replaces the grafted group's iPr-amd with Y, releasing HiPr-amd", "what_changes": "the molecule HY", "about": "These values are gathered from the members' own records, and the series may have further members that aren't given here. A pair of members is compared in the methods that have both. The methods disagree on it if two put it in opposite orders, each by more than any stated margin, and it's otherwise too close to tell if one is within that margin. Signs are counted likewise. A percentage is null where the mean size is within the margin. Agreement between methods doesn't show that they're right.", "quantities": [{"quantity": "the barrier from the lowest earlier minimum on the surface to the saddle, in eV", "methods_and_checks": ["Plane-wave PAW DFT on slabs in the DFT code, with no zero-point terms. A learned potential proposed the structures, r²SCAN+rVV10 converged them, and any other method is a single point on those. This sort of step missed our check against measurements. Against 4 measured apparent activation energies, of silanes with silica's OH and of water with Al–CH₃, with zero-point terms added, r²SCAN+rVV10 was off by 0.27 eV on average (31% of their mean size), and too low in 2. On the same structures the error was 0.26 eV (30%) in HSE06-D3(BJ), 0.28 eV (33%) in rev-vdW-DF2, 0.48 eV (56%) in RPBE. Of 5 differences over 0.3 eV between those cases, r²SCAN+rVV10 had the right sign in 3, and was off by 0.45 eV (55%) on average. One reference was measured in supercritical CO₂, and one is our slope through two measured rates. No barrier of a metal precursor, or on a nitride, was checked. As a rough test of energies, one molecule's ligand exchanges in r²SCAN+rVV10 released this share of a whole cycle's measured heat, which includes the film's condensation: 72% for Al₂O₃. RPBE has no dispersion term, so can put a state that dispersion binds, as it does a large adsorbed molecule, far too high. The methods' agreement is therefore also counted without it."], "members": [{"member": "HCOOH", "note": "No saddle was found, and the barrier is unknown."}, {"member": "H₂", "note": "Its own record lists a doubt. Its saddle is very loose, or another motion's.", "HSE06-D3(BJ)": 1.02, "rev-vdW-DF2": 0.37, "RPBE": 0.62, "ωB97M-V": 1.05}, {"member": "H₂O", "note": "No path was found."}, {"member": "H₂S", "note": "Its value was withheld."}, {"member": "NH₃", "note": "Its own record lists a doubt. Its path was built on a form of the surface that lies above the prepared one, by 0.19 eV in r²SCAN+rVV10. Its path starts with a bond already parted, so its barrier may be only a later part's.", "r²SCAN+rVV10": 1.0, "HSE06-D3(BJ)": 0.94, "rev-vdW-DF2": 0.93, "RPBE": 0.72, "ωB97M-V": 1.08}, {"member": "N₂H₄", "note": "Its own record lists a doubt. Its path was built on a form of the surface that lies above the prepared one, by 0.19 eV in r²SCAN+rVV10. Its path starts with a bond already parted, so its barrier may be only a later part's. Its largest rise ends at a product far above its lowest.", "r²SCAN+rVV10": 0.95, "HSE06-D3(BJ)": 0.95, "rev-vdW-DF2": 0.82, "RPBE": 0.56, "ωB97M-V": 1.14}]}, {"quantity": "the largest rise on the whole way from the reactants to the products, any desorption included, in eV", "methods_and_checks": ["Plane-wave PAW DFT on slabs in the DFT code, with no zero-point terms. A learned potential proposed the structures, r²SCAN+rVV10 converged them, and any other method is a single point on those. This sort of step missed our check against measurements. Against 4 measured apparent activation energies, of silanes with silica's OH and of water with Al–CH₃, with zero-point terms added, r²SCAN+rVV10 was off by 0.27 eV on average (31% of their mean size), and too low in 2. On the same structures the error was 0.26 eV (30%) in HSE06-D3(BJ), 0.28 eV (33%) in rev-vdW-DF2, 0.48 eV (56%) in RPBE. Of 5 differences over 0.3 eV between those cases, r²SCAN+rVV10 had the right sign in 3, and was off by 0.45 eV (55%) on average. One reference was measured in supercritical CO₂, and one is our slope through two measured rates. No barrier of a metal precursor, or on a nitride, was checked. As a rough test of energies, one molecule's ligand exchanges in r²SCAN+rVV10 released this share of a whole cycle's measured heat, which includes the film's condensation: 72% for Al₂O₃. RPBE has no dispersion term, so can put a state that dispersion binds, as it does a large adsorbed molecule, far too high. The methods' agreement is therefore also counted without it."], "members": [{"member": "HCOOH", "note": "No saddle was found, and the barrier is unknown."}, {"member": "H₂", "note": "Its own record lists a doubt. ", "r²SCAN+rVV10": 1.94, "HSE06-D3(BJ)": 1.6, "rev-vdW-DF2": 2.35, "RPBE": 1.02, "ωB97M-V": 1.65}, {"member": "H₂O", "note": "No path was found."}, {"member": "H₂S", "note": "Its value was withheld."}, {"member": "NH₃", "note": "Its value was withheld."}, {"member": "N₂H₄", "note": "Its own record lists a doubt. Its path was built on a form of the surface that lies above the prepared one, by 0.19 eV in r²SCAN+rVV10. Its path starts with a bond already parted, so its barrier may be only a later part's. Its largest rise ends at a product far above its lowest.", "r²SCAN+rVV10": 2.69, "HSE06-D3(BJ)": 2.57, "rev-vdW-DF2": 2.4, "RPBE": 0.82, "ωB97M-V": 2.79}], "agreement": {"margin": 0.03, "all methods but RPBE": {"on_each_member's_sign": {"agree": 2, "disagree": 0}, "on_each_pair's_order": {"agree": 1, "disagree": 0}}, "all methods": {"on_each_member's_sign": {"agree": 2, "disagree": 0}, "on_each_pair's_order": {"agree": 0, "disagree": 1}}, "HSE06-D3(BJ) against r²SCAN+rVV10": {"on_each_member's_sign": {"agree": 2, "disagree": 0}, "on_each_pair's_order": {"agree": 1, "disagree": 0}, "mean_difference": -0.23, "mean_absolute_difference_as_percent_of_the_mean_size": 9.9, "mean_absolute_difference_in_changes_between_members_as_percent_of_their_mean_size": 29.3}, "rev-vdW-DF2 against r²SCAN+rVV10": {"on_each_member's_sign": {"agree": 2, "disagree": 0}, "on_each_pair's_order": {"agree": 1, "disagree": 0}, "mean_difference": 0.06, "mean_absolute_difference_as_percent_of_the_mean_size": 15.1, "mean_absolute_difference_in_changes_between_members_as_percent_of_their_mean_size": 93.3}, "ωB97M-V against r²SCAN+rVV10": {"on_each_member's_sign": {"agree": 2, "disagree": 0}, "on_each_pair's_order": {"agree": 1, "disagree": 0}, "mean_difference": -0.095, "mean_absolute_difference_as_percent_of_the_mean_size": 8.4, "mean_absolute_difference_in_changes_between_members_as_percent_of_their_mean_size": 52.0}, "RPBE against r²SCAN+rVV10": {"on_each_member's_sign": {"agree": 2, "disagree": 0}, "on_each_pair's_order": {"agree": 0, "disagree": 1}, "mean_difference": -1.4, "mean_absolute_difference_as_percent_of_the_mean_size": 60.3, "mean_absolute_difference_in_changes_between_members_as_percent_of_their_mean_size": 126.7}}}, {"quantity": "the saddle's energy from the gas, in eV", "methods_and_checks": ["Plane-wave PAW DFT on slabs in the DFT code, with no zero-point terms. A learned potential proposed the structures, r²SCAN+rVV10 converged them, and any other method is a single point on those. This sort of step missed our check against measurements. Against 4 measured apparent activation energies, of silanes with silica's OH and of water with Al–CH₃, with zero-point terms added, r²SCAN+rVV10 was off by 0.27 eV on average (31% of their mean size), and too low in 2. On the same structures the error was 0.26 eV (30%) in HSE06-D3(BJ), 0.28 eV (33%) in rev-vdW-DF2, 0.48 eV (56%) in RPBE. Of 5 differences over 0.3 eV between those cases, r²SCAN+rVV10 had the right sign in 3, and was off by 0.45 eV (55%) on average. One reference was measured in supercritical CO₂, and one is our slope through two measured rates. No barrier of a metal precursor, or on a nitride, was checked. As a rough test of energies, one molecule's ligand exchanges in r²SCAN+rVV10 released this share of a whole cycle's measured heat, which includes the film's condensation: 72% for Al₂O₃. RPBE has no dispersion term, so can put a state that dispersion binds, as it does a large adsorbed molecule, far too high. The methods' agreement is therefore also counted without it."], "members": [{"member": "HCOOH", "note": "No saddle was found, and the barrier is unknown."}, {"member": "H₂", "note": "Its own record lists a doubt. Its saddle is very loose, or another motion's.", "HSE06-D3(BJ)": 0.95, "rev-vdW-DF2": 0.31, "RPBE": 0.7, "ωB97M-V": 0.97}, {"member": "H₂O", "note": "No path was found."}, {"member": "H₂S", "note": "Its value was withheld."}, {"member": "NH₃", "note": "Its own record lists a doubt. Its path was built on a form of the surface that lies above the prepared one, by 0.19 eV in r²SCAN+rVV10. Its path starts with a bond already parted, so its barrier may be only a later part's.", "r²SCAN+rVV10": -0.11, "HSE06-D3(BJ)": 0.13, "rev-vdW-DF2": -0.65, "RPBE": -0.04, "ωB97M-V": 0.17}, {"member": "N₂H₄", "note": "Its own record lists a doubt. Its path was built on a form of the surface that lies above the prepared one, by 0.19 eV in r²SCAN+rVV10. Its path starts with a bond already parted, so its barrier may be only a later part's. Its largest rise ends at a product far above its lowest.", "r²SCAN+rVV10": -0.42, "HSE06-D3(BJ)": -0.03, "rev-vdW-DF2": -0.97, "RPBE": -0.23, "ωB97M-V": 0.03}]}, {"quantity": "the adsorption energy, in eV"}, {"quantity": "the reaction energy, in eV", "methods_and_checks": ["Plane-wave PAW DFT on slabs in the DFT code, with no zero-point terms. A learned potential proposed the structures, r²SCAN+rVV10 converged them, and any other method is a single point on those. This sort of step missed our check against measurements. Against 4 measured apparent activation energies, of silanes with silica's OH and of water with Al–CH₃, with zero-point terms added, r²SCAN+rVV10 was off by 0.27 eV on average (31% of their mean size), and too low in 2. On the same structures the error was 0.26 eV (30%) in HSE06-D3(BJ), 0.28 eV (33%) in rev-vdW-DF2, 0.48 eV (56%) in RPBE. Of 5 differences over 0.3 eV between those cases, r²SCAN+rVV10 had the right sign in 3, and was off by 0.45 eV (55%) on average. One reference was measured in supercritical CO₂, and one is our slope through two measured rates. No barrier of a metal precursor, or on a nitride, was checked. As a rough test of energies, one molecule's ligand exchanges in r²SCAN+rVV10 released this share of a whole cycle's measured heat, which includes the film's condensation: 72% for Al₂O₃. RPBE has no dispersion term, so can put a state that dispersion binds, as it does a large adsorbed molecule, far too high. The methods' agreement is therefore also counted without it."], "members": [{"member": "HCOOH", "note": "Its own record lists a doubt. ", "r²SCAN+rVV10": 0.04, "HSE06-D3(BJ)": 0.12, "rev-vdW-DF2": 0.1, "RPBE": -0.5, "ωB97M-V": 0.03}, {"member": "H₂", "note": "Its own record lists a doubt. ", "r²SCAN+rVV10": 1.55, "HSE06-D3(BJ)": 1.46, "rev-vdW-DF2": 1.32, "RPBE": 0.35, "ωB97M-V": 1.48}, {"member": "H₂O", "note": "Its value was withheld."}, {"member": "H₂S", "note": "Its own record lists a doubt. ", "r²SCAN+rVV10": 0.27, "HSE06-D3(BJ)": 0.27, "rev-vdW-DF2": 0.02, "RPBE": -0.64, "ωB97M-V": 0.35}, {"member": "NH₃", "note": "Its value was withheld."}, {"member": "N₂H₄", "note": "Its own record lists a doubt. Its path was built on a form of the surface that lies above the prepared one, by 0.19 eV in r²SCAN+rVV10. Its path starts with a bond already parted, so its barrier may be only a later part's. Its largest rise ends at a product far above its lowest.", "r²SCAN+rVV10": 0.55, "HSE06-D3(BJ)": 0.82, "rev-vdW-DF2": -0.12, "RPBE": -0.43, "ωB97M-V": 0.81}], "agreement": {"margin": 0.03, "all methods but RPBE": {"on_each_member's_sign": {"agree": 1, "disagree": 1, "too_close_to_tell": 2}, "on_each_pair's_order": {"agree": 3, "disagree": 3}}, "all methods": {"on_each_member's_sign": {"agree": 1, "disagree": 3}, "on_each_pair's_order": {"agree": 3, "disagree": 3}}, "HSE06-D3(BJ) against r²SCAN+rVV10": {"on_each_member's_sign": {"agree": 4, "disagree": 0}, "on_each_pair's_order": {"agree": 6, "disagree": 0}, "mean_difference": 0.065, "mean_absolute_difference_as_percent_of_the_mean_size": 18.3, "mean_absolute_difference_in_changes_between_members_as_percent_of_their_mean_size": 24.1}, "rev-vdW-DF2 against r²SCAN+rVV10": {"on_each_member's_sign": {"agree": 2, "disagree": 1, "too_close_to_tell": 1}, "on_each_pair's_order": {"agree": 3, "disagree": 3}, "mean_difference": -0.273, "mean_absolute_difference_as_percent_of_the_mean_size": 50.2, "mean_absolute_difference_in_changes_between_members_as_percent_of_their_mean_size": 45.9}, "ωB97M-V against r²SCAN+rVV10": {"on_each_member's_sign": {"agree": 3, "disagree": 0, "too_close_to_tell": 1}, "on_each_pair's_order": {"agree": 6, "disagree": 0}, "mean_difference": 0.065, "mean_absolute_difference_as_percent_of_the_mean_size": 17.4, "mean_absolute_difference_in_changes_between_members_as_percent_of_their_mean_size": 22.5}, "RPBE against r²SCAN+rVV10": {"on_each_member's_sign": {"agree": 1, "disagree": 3}, "on_each_pair's_order": {"agree": 5, "disagree": 1}, "mean_difference": -0.908, "mean_absolute_difference_as_percent_of_the_mean_size": 150.6, "mean_absolute_difference_in_changes_between_members_as_percent_of_their_mean_size": 42.6}}}]}